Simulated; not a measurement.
{"formula": "Sr4Zn3F14", "space_group": "P-62m", "property": "electric field gradients and quadrupole couplings", "method": {"name": "r²SCAN", "program": "dft", "known_error": "In our tests on 74 crystals, 83 quadrupole couplings of various elements lay typically 10% from the measured ones, and within 25% four times in five, though small ones can be far off."}, "notes": ["The gradients are for atoms at rest. Vzz is the tensor's principal value of largest size. A coupling is the size of eQVzz/h, for the isotope's tabulated quadrupole moment Q (Stone, IAEA, INDC(NDS)-0833, 2021). A site's number counts its element's sites in the structure's order.", "The remaining notes are on the crystal's structure and ground state.", "The gap of a halide in r²SCAN is typically 25 to 35% too narrow, by our tests."], "structure": {"cell": {"a": 6.763, "c": 7.115}, "sites": [["Sr", "2c", "1/3", "2/3", 0], ["Sr", "2e", 0, 0, 0.2382], ["Zn", "3g", 0.4582, 0, 0.5], ["F", "2d", "1/3", "2/3", 0.5], ["F", "3f", 0.7333, 0, 0], ["F", "3g", 0.7586, 0, 0.5], ["F", "6i", 0.3903, 0, 0.2325]], "relaxed_in": "r²SCAN", "starting_structure": "a measured one from the Crystallography Open Database"}, "values": {"sites": {"Sr1": {"Vzz_1e21_V_per_m2": 6.73, "asymmetry": 0.0, "isotope": "87Sr", "quadrupole_coupling_size_MHz": 49.6, "highest_NQR_line_MHz": 8.27}, "Sr2": {"Vzz_1e21_V_per_m2": -2.43, "asymmetry": 0.0, "isotope": "87Sr", "quadrupole_coupling_size_MHz": 17.9, "highest_NQR_line_MHz": 2.99}, "Zn": {"Vzz_1e21_V_per_m2": 5.72, "asymmetry": 0.31, "Vzz_axis": "at right angles to c (towards a neighbouring F)", "isotope": "67Zn", "quadrupole_coupling_size_MHz": 16.9, "highest_NQR_line_MHz": 4.97}, "F1": {"Vzz_1e21_V_per_m2": -7.04, "asymmetry": 0.0}, "F2": {"Vzz_1e21_V_per_m2": 1.32, "asymmetry": 0.24}, "F3": {"Vzz_1e21_V_per_m2": 3.74, "asymmetry": 0.28}, "F4": {"Vzz_1e21_V_per_m2": 6.05, "asymmetry": 0.03}}}, "ground_state": {"method": "r²SCAN", "program": "dft", "energy_above_hull_meV_per_atom": 6, "magnetic_order": "none"}, "notes_on_the_results": {"notes": ["The remaining notes are on the crystal's structure and ground state.", "The crystal's relaxation began in space group Cm with 21 atoms in the primitive cell, and ended within 0.03 Å of the higher symmetry of space group P-62m."]}, "run_times": {"this_property": ["r²SCAN single point with electric field gradients (21 atoms, 144 k-points): 12 s on 16 vCPUs (AMD EPYC)."]}}